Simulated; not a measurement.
{"formula": "La3GaO", "space_group": "Pm-3m", "property": "optical response and colour of a metal", "method": {"name": "r²SCAN+rVV10", "program": "dft", "known_error": "In our tests on 21 metals, its reflectance near 633 nm missed the measured one by 4 percentage points in the median, but by 19 to 28 in copper, TiN and AuAl₂, and in an earlier test by 38 in VN."}, "notes": ["The spectrum is that of independent particles, without local fields or spin–orbit coupling. The free electrons' damping isn't calculated, but taken as 0.1 eV. The transitions between bands are smeared by 0.1 eV, and their lifetimes, which would smooth peaks and dips, are left out.", "A reflectance is a flat surface's at normal incidence, and the colour is that of its mirror reflection in daylight. They and ε are means over polarisations. The film is free-standing and has that mean ε, and the sunlight is AM1.5G. The sphere is far smaller than the wavelength, and a value for a range is a mean over photon energy. The dip is the lowest clear local minimum from 390 to 750 nm, and its place is only rough.", "r²SCAN+rVV10 misplaces the f levels of La, so the transitions from or to them are unreliable.", "The lowest plasmon is taken as the first energy at which ε₁ rises through zero with an ε₂ under 2, or under 5 if that zero is sharp. The strongest peak of energy loss can lie far higher. Over 8 eV ε₁ often grazes zero, so the plasmon can be many eV wide, and another zero could have counted. Its energy hasn't been tested against measurement."], "structure": {"cell": {"a": 4.986}, "sites": [["La", "3c", 0, 0.5, 0.5], ["Ga", "1a", 0, 0, 0], ["O", "1b", 0.5, 0.5, 0.5]], "relaxed_in": "r²SCAN+rVV10", "starting_structure": "a calculated one, made by putting other elements into a structure from the Materials Project or the Crystallography Open Database and relaxing it with the learned potential PET-OMat"}, "values": {"unscreened_plasma_energy_of_free_electrons_eV": 4.02, "lowest_plasmon_eV": 8.39, "interband_onset_eV": null, "reflectance_percent": {"450 nm": 62, "550 nm": 58, "633 nm": 66, "650 nm": 66}, "permittivity_at_633_nm": {"ε1": -11, "ε2": 21}, "dip_in_reflectance": {"wavelength_nm": 540, "reflectance_percent": 58}, "interband_ε2": {"0.5 eV": 31, "0.75 eV": 32, "1 eV": 29, "1.25 eV": 26, "1.5 eV": 30, "2 eV": 19, "3 eV": 6.6, "5 eV": 7.5}, "plasmonic_quality_−ε1/ε2_at_633_nm": 0.5, "colour_CIELAB": {"L*": 82, "a*": 4, "b*": 0, "C*": 4}, "sunlight_absorbed_by_an_opaque_piece_percent": 39, "daylight_through_a_10_nm_film_percent": 26, "absorption_of_a_small_sphere_in_water_um2_per_um3": {"400 to 700 nm": 22, "700 to 1350 nm": 4.8}, "mean_interband_ε2_from_800_to_2500_nm": 29}, "ground_state": {"method": "r²SCAN+rVV10", "program": "dft", "energy_above_hull_meV_per_atom": 1, "magnetic_order": "none"}, "notes_on_the_results": {"notes": ["The mean ε₁ first rises through zero at 1.09 eV, but with an ε₂ of 27 that is too damped to count as a plasmon. The lowest zero that is sharp, or has little loss, is the plasmon at 8.39 eV.", "Up to 8 eV, the mean ε₂ of the transitions between bands has local peaks of 31 at 1.6 eV and 9.6 at 4.4 eV. It is already over 1 at 0.3 eV, the lowest energy that is looked at, so no onset is given. A clear window, in which it stays under 1 just above the plasmon, is looked for only where the plasmon lies under 5 eV.", "Between 0.5 and 5 eV, a small sphere of it in water absorbs with its most prominent peak at 3.64 eV, where its cross-section for each volume is 60 μm² per μm³ and ε is −1.2 + 5.6i. The sphere's plasmon needs ε₁ near −3.5 and a small ε₂."]}, "run_times": {"this_property": ["r²SCAN+rVV10 single point with independent-particle optics (5 atoms, 500 k-points, 71 empty bands): 2.0 min on 4 vCPUs (AMD EPYC)."]}}